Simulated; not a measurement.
{"formula": "TiNbAl", "space_group": "P6_3/mmc", "property": "electric field gradients and quadrupole couplings", "method": {"name": "r²SCAN", "program": "dft", "known_error": "In our tests on 74 crystals, 83 quadrupole couplings of various elements lay typically 10% from the measured ones, and within 25% four times in five, though small ones can be far off."}, "notes": ["The gradients are for atoms at rest. Vzz is the tensor's principal value of largest size. A coupling is the size of eQVzz/h, for the isotope's tabulated quadrupole moment Q (Stone, IAEA, INDC(NDS)-0833, 2021)."], "caution": "Some of these results are doubtful; see the notes after them.", "structure": {"cell": {"a": 4.609, "c": 5.442}, "sites": [["Ti", "2c", "1/3", "2/3", 0.25], ["Nb", "2a", 0, 0, 0], ["Al", "2d", "1/3", "2/3", 0.75]], "relaxed_in": "r²SCAN", "starting_structure": "a guess, made by putting other elements into another crystal's structure, and relaxing or resizing it with learned potentials"}, "values": {"sites": {"Ti": {"Vzz_1e21_V_per_m2": 2.85, "asymmetry": 0.0, "isotope": "49Ti", "quadrupole_coupling_size_MHz": 17.0, "highest_NQR_line_MHz": 3.65}, "Nb": {"Vzz_1e21_V_per_m2": 3.35, "asymmetry": 0.0, "isotope": "93Nb", "quadrupole_coupling_size_MHz": 25.9, "highest_NQR_line_MHz": 4.32}, "Al": {"Vzz_1e21_V_per_m2": 0.79, "asymmetry": 0.0, "Vzz_axis": "along c (towards a neighbouring Ti)", "isotope": "27Al", "quadrupole_coupling_size_MHz": 2.8, "highest_NQR_line_MHz": 0.839}}}, "ground_state": {"method": "r²SCAN", "program": "dft", "energy_above_hull_meV_per_atom": 0, "magnetic_order": "none"}, "notes_on_the_results": {"notes": ["By Löwdin's projections, Al's p orbital along the axis of Vzz holds 0.84 electrons, and the two across it 0.88 each on average. These counts move charge from anions to cations, so they compare only between sites with like neighbours, and to about 0.03 electron. In our tests an imbalance of under 0.2 electron followed the gradient poorly.", "At Ti and Nb, a coarser mesh of k-points may change the gradient by up to a quarter, or by 0.04 × 10²¹ V/m² where it is small."]}, "run_times": {"this_property": ["r²SCAN single point with electric field gradients, 2 runs (6 atoms): 12 s (2,352 k-points) and 19 s (4,860 k-points) on 4 vCPUs (AMD EPYC).", "r²SCAN single point (6 atoms, 1,089 k-points): 9 s on 4 vCPUs (AMD EPYC).", "Together these used 2.7 vCPU-minutes."]}}